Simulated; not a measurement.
{"formula": "K2SO4", "space_group": "Pnma", "property": "the elastic constants, and the bulk, shear and Young's moduli", "method": {"name": "small strains, starting from the crystal as relaxed in r²SCAN+D4", "program": "our DFT code", "run_in": "r²SCAN+D4", "as_run": ["Our DFT code strained the relaxed crystal, in r²SCAN+D4."], "in_general": "The cell is strained slightly along each independent direction, its atoms are relaxed, and the elastic constants are read from the stresses, in the ground state's own method and magnetic order. The moduli are Hill's means for a dense polycrystal at 0 K. They say how a perfect crystal gives at first, and nothing of when it yields or breaks. Our DFT code, VASP or ABINIT gives the forces and stresses, and our own scripts fit the constants to them. Outside our DFT code they also relax the atoms, and they correct VASP's stress for its cutoff."}, "notes": ["Our DFT code strained the relaxed crystal, in r²SCAN+D4."], "structure": {"cell": {"a": 7.424, "b": 5.709, "c": 9.988}, "sites": [["K", "4c", 0.0122, 0.25, 0.2012], ["K", "4c", 0.3301, 0.25, 0.9098], ["S", "4c", 0.2669, 0.25, 0.5798], ["O", "4c", 0.2013, 0.25, 0.439], ["O", "4c", 0.4657, 0.25, 0.5839], ["O", "8d", 0.1966, 0.0378, 0.6481]], "relaxed_in": "r²SCAN+D4", "starting_structure": "a measured one from the Crystallography Open Database"}, "values": {"bulk_modulus_in_GPa": 36, "shear_modulus_in_GPa": 20, "Young's_modulus_in_GPa": 51}, "notes_on_the_results": {"notes": ["Elastic constants in GPa (atoms relaxed under strains of about 1%, x along a and y in the plane of a and b): C₁₁ = 67.7, C₁₂ = 24.6, C₁₃ = 23.1, C₂₂ = 59.9, C₂₃ = 20.6, C₃₃ = 64.4, C₄₄ = 15.2, C₅₅ = 22.3, C₆₆ = 21.7.", "A polycrystal, by Hill's mean: bulk modulus 36.4 GPa, shear modulus 19.9 GPa, Young's modulus 50.5 GPa, Poisson's ratio 0.27.", "A scan of these strained cells with the program dftd4 found no sharp step in D4."]}, "run_times": {"this_calculation": ["Our DFT code, r²SCAN+D4 relaxation in a fixed cell for the elastic constants, 7 runs (28 atoms, 54 k-points): from 34 s to 61 s (both of those: 6 steps) on 16 vCPUs, summing to 5.0 min.", "dftd4, D4 dispersion coefficients under strain (28 atoms): 2 s on 4 vCPUs (AMD EPYC).", "Together these used 80 vCPU-minutes."]}}